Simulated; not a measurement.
{"formula": "CuMnPtO6", "space_group": "C2/c", "property": "magnetic ground state among collinear orders", "method": {"name": "r²SCAN+U (U = 3 eV on Cu and 1.7 eV on Mn)", "program": "dft", "known_error": "On oxides and halides with a U in our tests, it told rightly whether a magnet has a net moment or is an antiferromagnet in 158 of 184, missed measured ordered moments by 0.3 μB on average, and gave an order to 10 of 11 that really have none. Its competing phases and elements may have used any of our builds. Put on one zero, their energies agreed within 0.13 meV per atom in nine of ten, but about one magnetic run in fifty ended in another state."}, "notes": ["The moments are spins alone, and a site's is that within a sphere whose radius is about 0.4 of its atom's shortest bond.", "A label such as O2 counts that element's sites, in the structure's order.", "The values with spin–orbit coupling rest on a further run, with no atom moved and the spins started along c. All the others leave it out.", "The polarisation is averaged over about 0.1 eV, and is negative since it favours the spin of the negative moments.", "The magnetic orders were compared without spin–orbit coupling, which is strong on Pt, and can change which is lowest.", "With a U, an order of the d orbitals can distort a crystal far more than it really does."], "caution": "Some of these results are doubtful; see the notes after them.", "values": {"magnetic_order": "ferrimagnetic", "kind_of_order_is_decided_in_this_method": false, "net_moment_μB_per_formula_unit": 0.0, "site_moments_μB": {"Cu": 0.8, "Mn": -2.6, "Pt": 0.36, "O2": 0.35, "O3": 0.25, "O1": 0.22}, "spin_polarisation_at_fermi_level_percent": -94, "whole_band_gap_of_the_insulating_spin_eV": 2.54, "with_spin_orbit": {"sizes_of_spin_moments_μB": {"Cu": 0.8, "Mn": 2.6, "Pt": 0.33, "O": {"from": 0.19, "to": 0.33}}, "net_spin_moment_μB_per_formula_unit": 0.18}, "without_it_on_the_same_k_points": {"sizes_of_spin_moments_μB": {"Cu": 0.8, "Mn": 2.6, "Pt": 0.36, "O": {"from": 0.22, "to": 0.35}}, "net_spin_moment_μB_per_formula_unit": 0.0}, "list_of_orders": [{"order": "the ground state's order (spins opposed in all of the Mn–Pt pairs at 2.87 Å, all of the Cu–Mn pairs at 3.48 Å, all at 3.62 Å, all at 3.66 Å and none of the Cu–Cu pairs at 4.29 Å)", "energy_meV_per_magnetic_atom": -7.1}, {"order": "spins opposed in none of the Mn–Pt pairs at 2.87 Å, half of the Cu–Mn pairs at 3.48 Å, half at 3.62 Å, half at 3.66 Å and all of the Cu–Cu pairs at 4.29 Å", "energy_meV_per_magnetic_atom": -3.9}, {"order": "spins opposed in half of the Mn–Pt pairs at 2.87 Å, half of the Cu–Mn pairs at 3.48 Å, half at 3.62 Å, half at 3.66 Å and none of the Cu–Cu pairs at 4.29 Å", "energy_meV_per_magnetic_atom": -2.8}, {"order": "parallel spins", "energy_meV_per_magnetic_atom": 0}, {"order": "Cu opposed to Mn and Pt (spins opposed in none of the Mn–Pt pairs at 2.87 Å, all of the Cu–Mn pairs at 3.48 Å, all at 3.62 Å, all at 3.66 Å and none of the Cu–Cu pairs at 4.29 Å)", "energy_meV_per_magnetic_atom": 12.3}]}, "structure": {"cell": {"a": 4.927, "b": 8.73, "c": 8.549, "beta": 92.43}, "sites": [["Cu", "4a", 0, 0, 0], ["Mn", "4e", 0, 0.3428, 0.25], ["Pt", "4e", 0, 0.6745, 0.25], ["O", "8f", 0.159, 0.4986, 0.8716], ["O", "8f", 0.1754, 0.1877, 0.3709], ["O", "8f", 0.19, 0.1657, 0.8723]], "relaxed_in": "r²SCAN+U (U = 3 eV on Cu and 1.7 eV on Mn)", "starting_structure": "a calculated one from the Alexandria database"}, "ground_state": {"method": "r²SCAN+U", "program": "dft", "energy_above_hull_meV_per_atom": 126}, "notes_on_the_results": {"notes": ["Another order lies about as low in the rougher runs, and the net moment is small, so the kind of order isn't decided.", "By their coarse meshes of k-points, the list's energies can be several meV off.", "The crystal's relaxation began in space group P-31c with 18 atoms in the primitive cell, and didn't keep that symmetry.", "Spins are opposed in all of the Mn–Pt pairs at 2.87 Å and in all at 2.90 Å.", "This is the lowest state found from 29 collinear starts. The list's distances and energies, per Cu or Mn or Pt atom, are from rougher runs with fewer k-points, on the structure relaxed from parallel spins. With the two compared states relaxed and with the full k-points, this state lies 15.5 meV per Cu or Mn or Pt atom below parallel spins. The list leaves out further states, from −0.9 up.", "The electrons with a U may settle in several states, and this is the lowest that a search found in this cell. The orbitals with a U have less symmetry than the starting structure, and the atoms were free to follow.", "It is a half-metal, with its gap in the spin of the positive moments. The polarisation's average reaches an edge of that gap, so the polarisation isn't a half-metal's 100% in the other spin, and the crystal may only be near one.", "The crystal comes out as a metal with its U, which suits insulators: a U favours moments, and an order of charges or orbitals that would open a gap can be missed."]}}